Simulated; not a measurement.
{"formula": "Cs2LiYF6", "space_group": "Fm-3m", "property": "Bader charges", "method": {"name": "r²SCAN, with Bader's analysis of the density", "program": "our DFT code", "known_error": "In our tests on over 100 crystals, our DFT code's and VASP's mean charges of an element differed by 0.01 e in the median, and by about 0.3 e at most, in perchlorates, where our DFT code's match a calculation with all the electrons."}, "notes": ["A Bader charge is not an oxidation state: in a salt it's usually smaller, and in an alloy it also counts how the atoms share the space.", "Our own script averages the atoms' charges, and gives any maximum of the density on a bond between two like atoms of a non-metal or metalloid to those atoms.", "The remaining notes are on the crystal's structure and ground state.", "The gap of a halide in r²SCAN is typically 25 to 35% too narrow, by our tests."], "structure": {"cell": {"a": 8.8}, "sites": [["Cs", "8c", 0.25, 0.25, 0.25], ["Li", "4a", 0, 0, 0], ["Y", "4b", 0.5, 0.5, 0.5], ["F", "24e", 0.2514, 0, 0]], "relaxed_in": "r²SCAN", "starting_structure": "a calculated one from the Materials Project"}, "values": {"mean_charges_e": {"Cs": 0.91, "Li": 0.94, "Y": 2.35, "F": -0.85}, "mean_basin_volumes_Å3": {"Cs": 30.5, "Li": 3.7, "Y": 12.1, "F": 15.6}}, "ground_state": {"method": "r²SCAN", "program": "our DFT code", "energy_above_hull_meV_per_atom": 31, "magnetic_order": "none"}, "run_times": {"this_property": ["Our DFT code, r²SCAN single point with Bader charges (10 atoms, 6×6×6 k-mesh): 6 s on 4 vCPUs (Intel Xeon)."]}}